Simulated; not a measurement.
{"formula": "CrAs", "space_group": "Pnma", "property": "the elastic constants, and the bulk, shear and Young's moduli", "method": {"name": "small strains, starting from the crystal as relaxed in optB88-vdW", "program": "VASP 6.6.1", "run_in": "optB88-vdW", "as_run": ["VASP strained the relaxed crystal, in optB88-vdW."], "in_general": "The cell is strained slightly along each independent direction, its atoms are relaxed, and the elastic constants are read from the stresses, in the ground state's own method and magnetic order. The moduli are Hill's means for a dense polycrystal at 0 K. They say how a perfect crystal gives at first, and nothing of when it yields or breaks. Our DFT code, VASP or ABINIT gives the forces and stresses, and our own scripts fit the constants to them. Outside our DFT code they also relax the atoms, and they correct VASP's stress for its cutoff."}, "notes": ["VASP strained the relaxed crystal, in optB88-vdW."], "structure": {"cell": {"a": 5.61, "b": 3.649, "c": 6.186}, "sites": [["Cr", "4c", 0.0047, 0.25, 0.215], ["As", "4c", 0.2142, 0.25, 0.5861]], "relaxed_in": "optB88-vdW", "starting_structure": "a measured one from the Crystallography Open Database"}, "values": {"bulk_modulus_in_GPa": 85, "shear_modulus_in_GPa": 66, "Young's_modulus_in_GPa": 158}, "notes_on_the_results": {"notes": ["Elastic constants in GPa (atoms relaxed under strains of about 2%, x along a and y in the plane of a and b, averaged over magnetic domains): C₁₁ = 151, C₁₂ = 56.1, C₁₃ = 58.1, C₂₂ = 143, C₂₃ = 46.1, C₃₃ = 149, C₄₄ = 50.2, C₅₅ = 106, C₆₆ = 107.", "A polycrystal, by Hill's mean: bulk modulus 84.7 GPa, shear modulus 66.5 GPa, Young's modulus 158 GPa, Poisson's ratio 0.19."]}, "run_times": {"this_calculation": ["The learned potential PET-OMat, finite-difference Hessian to precondition DFT's relaxation, 9 runs (16 atoms): 9 to 15 s each on 4 vCPUs (Intel Xeon), summing to 1.7 min.", "VASP, optB88-vdW relaxation in a fixed cell for the elastic constants, 9 runs (16 atoms, 504 k-points, spin-polarised): from 59 min (3 steps) to 6.1 h (8 steps) on 32 vCPUs (AMD EPYC), summing to 26 h.", "Together these used 835 vCPU-hours."]}}